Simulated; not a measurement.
{"formula": "Sn3Bi", "space_group": "Fm-3m", "property": "orbital make-up of the electronic states", "method": {"name": "r²SCAN+rVV10, with Löwdin's projections of the states", "program": "our DFT code", "known_error": "In our tests on 61 crystals, our DFT code and VASP agreed within 0.05 eV on a centre and 1 point on a share nine times in ten, but another choice of orbitals often changes a share by 10 to 60% of itself, and typically moves a centre by 0.1 eV, or by 0.3 for an early metal's d and 0.7 for a metal's p."}, "notes": ["Our DFT code projects the states on free atoms' orbitals, made orthogonal by Löwdin's method, and our own script averages over energy, so counts and shares are approximate.", "A shell's centre is the mean energy of the middle 80% of its filled states, over all its element's atoms, and its marks are the means around their 10% and 90% points. Its count includes its share of the bonds, so a formally empty shell has one too.", "Energies are from the Fermi level, and states are counted down to −17 eV. A shell may have gaps between its marks, so its centre is a mean and needn't be a level. Weight in a distant band can pull a mark far out, and the centre too.", "Densities of states are of both spins, and are converged to about 5%, except beside narrow peaks and in dips. Those at the Fermi level are averaged over about 0.1 eV, so beside a steep edge they take in its tail.", "The rest of the states lies in shells that aren't named, such as most elements' outer s, or in no orbital, as between the atoms.", "These states are calculated without spin–orbit coupling, which would split Bi 6p and Sn 5p."], "values": {"filled_shells": {"Sn 5s": {"electrons_per_atom": 1.7, "centre_eV": -6.57, "lower_mark_eV": -9.4, "upper_mark_eV": -2.0}, "Sn 5p": {"electrons_per_atom": 2.3, "centre_eV": -3.16, "lower_mark_eV": -9.1, "upper_mark_eV": -0.5}, "Bi 6s": {"electrons_per_atom": 1.9, "centre_eV": -10.84, "lower_mark_eV": -12.3, "upper_mark_eV": -5.0}, "Bi 6p": {"electrons_per_atom": 2.9, "centre_eV": -3.15, "lower_mark_eV": -8.2, "upper_mark_eV": -0.6}}, "states_at_the_fermi_level_per_eV_per_atom": 0.53, "mean_states_per_eV_per_atom_in_ranges_from_the_fermi_level": {"−1.5 to 0 eV": 0.56, "−0.3 to 0 eV": 0.55, "0 to 0.3 eV": 0.51, "0 to 1.5 eV": 0.56}, "shares_at_the_fermi_level_percent": {"Sn 5p": 65, "Bi 6p": 23, "Sn 5s": 8, "Bi 6s": 1, "the rest": 3}, "states_at_the_fermi_level_per_eV_per_atom_of_its_element": {"Sn 5s": 0.056, "Sn 5p": 0.46, "Bi 6s": 0.024, "Bi 6p": 0.48}}, "structure": {"cell": {"a": 7.624}, "sites": [["Sn", "4a", 0, 0, 0], ["Sn", "8c", 0.25, 0.25, 0.25], ["Bi", "4b", 0.5, 0.5, 0.5]], "relaxed_in": "r²SCAN+rVV10", "starting_structure": "a calculated one from the Alexandria database"}, "ground_state": {"method": "r²SCAN+rVV10", "program": "our DFT code", "energy_above_hull_meV_per_atom": 197, "magnetic_order": "none"}, "notes_on_the_results": {"notes": ["Within 1.5 eV of the Fermi level the density of states, per eV and atom and averaged over about 0.1 eV, is highest (0.67) at +0.55 eV. Within 1.5 eV of the Fermi level it is lowest (0.50) at +0.15 eV."]}, "run_times": {"this_property": ["Our DFT code, r²SCAN+rVV10 single point with density of states (4 atoms, 8×8×8 k-mesh, 15×15×15 k-mesh for the density of states): 14 s on 4 vCPUs (Intel Xeon)."]}}